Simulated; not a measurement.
{"formula": "CsRb2Np3O12", "space_group": "R-3m", "property": "electric field gradients and quadrupole couplings", "method": {"name": "r²SCAN", "program": "dft", "known_error": "In our tests on 74 crystals, 83 quadrupole couplings of various elements lay typically 10% from the measured ones, and within 25% four times in five, though small ones can be far off."}, "notes": ["The gradients are for atoms at rest. Vzz is the tensor's principal value of largest size. A coupling is the size of eQVzz/h, for the isotope's tabulated quadrupole moment Q (Stone, IAEA, INDC(NDS)-0833, 2021). A site's number counts its element's sites in the structure's order. The gradients are calculated with harder PAW data than usual, which can change the gradients at elements other than Np by about a tenth.", "Spin–orbit coupling is left out, which can move the gradients at and beside Np. In our tests it moved some heavy elements' by next to nothing, and Bi's in Bi₂Se₃ by over half.", "The remaining notes are on the crystal's structure and ground state.", "Where empty 5f levels set the gap, that in r²SCAN can be far narrower than a hybrid functional's, and we haven't tested it against measurement.", "With spin–orbit coupling a gap in r²SCAN is usually too narrow, so it needn't be nearer the real one than the gap without."], "caution": "Some of these results are doubtful; see the notes after them.", "structure": {"cell": {"a": 7.967, "c": 18.624}, "sites": [["Cs", "3a", 0, 0, 0], ["Rb", "6c", 0, 0, 0.3891], ["Np", "9d", 0.5, 0, 0.5], ["O", "18h", 0.1287, 0.8713, 0.1446], ["O", "18h", 0.1319, 0.8681, 0.7397]], "relaxed_in": "r²SCAN", "starting_structure": "a calculated one from the Alexandria database"}, "values": {"sites": {"Cs": {"Vzz_1e21_V_per_m2": -1.66, "asymmetry": 0.0, "isotope": "133Cs", "quadrupole_coupling_size_MHz": 0.138, "highest_NQR_line_MHz": 0.03}, "Rb": {"Vzz_1e21_V_per_m2": -2.06, "asymmetry": 0.0, "isotope": "87Rb", "quadrupole_coupling_size_MHz": 6.65, "highest_NQR_line_MHz": 3.32}, "Np": {"Vzz_1e21_V_per_m2": 115, "asymmetry": 0.17, "Vzz_axis": "towards a neighbouring O"}, "O1": {"Vzz_1e21_V_per_m2": 3.59, "asymmetry": 0.97, "isotope": "17O", "quadrupole_coupling_size_MHz": 2.22, "highest_NQR_line_MHz": 0.591}, "O2": {"Vzz_1e21_V_per_m2": 3.13, "asymmetry": 0.0, "isotope": "17O", "quadrupole_coupling_size_MHz": 1.94, "highest_NQR_line_MHz": 0.581}}}, "ground_state": {"method": "r²SCAN", "program": "dft", "energy_above_hull_meV_per_atom": 53, "magnetic_order": "none"}, "notes_on_the_results": {"notes": ["Where the asymmetry is near 1, Vzz's sign and axis say little."]}, "run_times": {"this_property": ["r²SCAN single point with electric field gradients (18 atoms, 5×5×5 k-mesh, 800 eV cutoff): 4.0 min on 4 vCPUs (Intel Xeon)."]}}